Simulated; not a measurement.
{"formula": "Ca4P", "space_group": "Pm-3m", "property": "orbital make-up of the electronic states", "method": {"name": "r²SCAN+rVV10, with Löwdin's projections of the states", "program": "our DFT code", "known_error": "In our tests on 61 crystals, our DFT code and VASP agreed within 0.05 eV on a centre and 1 point on a share nine times in ten, but another choice of orbitals often changes a share by 10 to 60% of itself, and typically moves a centre by 0.1 eV, or by 0.3 for an early metal's d and 0.7 for a metal's p."}, "notes": ["Our DFT code projects the states on free atoms' orbitals, made orthogonal by Löwdin's method, and our own script averages over energy, so counts and shares are approximate.", "A shell's centre is the mean energy of the middle 80% of its filled states, over all its element's atoms, and its marks are the means around their 10% and 90% points. Its count includes its share of the bonds, so a formally empty shell has one too.", "Energies are from the Fermi level, and states are counted down to −17 eV. A shell may have gaps between its marks, so its centre is a mean and needn't be a level. Weight in a distant band can pull a mark far out, and the centre too.", "Densities of states are of both spins, and are converged to about 5%, except beside narrow peaks and in dips. Those at the Fermi level are averaged over about 0.1 eV, so beside a steep edge they take in its tail.", "The empty d shell of Ca is projected on for the shares, and not for the counts.", "The d shell of Ca is wide enough to take in part of the neighbours' states, so its weight at the Fermi level can be too high."], "caution": "Some of these results are doubtful; see the notes after them.", "values": {"filled_shells": {"P 3p": {"electrons_per_atom": 5.0, "centre_eV": -2.62, "lower_mark_eV": -3.4, "upper_mark_eV": -1.4}}, "states_at_the_fermi_level_per_eV_per_atom": 0.65, "mean_states_per_eV_per_atom_in_ranges_from_the_fermi_level": {"−1.5 to 0 eV": 0.51, "−0.3 to 0 eV": 0.68, "0 to 0.3 eV": 0.69, "0 to 1.5 eV": 1.11}, "shares_at_the_fermi_level_percent": {"Ca 3d": 50, "P 3p": 4, "the rest": 46}, "states_at_the_fermi_level_per_eV_per_atom_of_its_element": {"Ca 3d": 0.41, "P 3p": 0.13}}, "structure": {"cell": {"a": 5.658}, "sites": [["Ca", "1a", 0, 0, 0], ["Ca", "3c", 0, 0.5, 0.5], ["P", "1b", 0.5, 0.5, 0.5]], "relaxed_in": "r²SCAN+rVV10", "starting_structure": "a calculated one from the Alexandria database"}, "ground_state": {"method": "r²SCAN+rVV10", "program": "our DFT code", "energy_above_hull_meV_per_atom": 123, "magnetic_order": "ferromagnetic", "kind_of_order_is_decided_in_this_method": false}, "notes_on_the_results": {"notes": ["Within 1.5 eV of the Fermi level the density of states, per eV and atom and averaged over about 0.1 eV, is highest (2.14) at +0.95 eV. It stays above half of that from +0.63 to +1.28 eV. Within 1.5 eV of the Fermi level it is lowest (0.13) at −1.05 eV.", "The rest of the states lies in shells that aren't named, such as most elements' outer s, or in no orbital, as between the atoms. At the Fermi level it is so large that the named shells are a poor description. Most metals' empty p shells aren't projected on, so their neighbours' counts and shares take in part of that weight.", "The remaining notes are on the crystal's structure and ground state.", "The magnetic order is undecided, since a rougher run with opposed spins, which are slight within the atomic spheres, ended near or below parallel spins and wasn't followed up. DFT often gives a metal weak moments that the real one lacks, so this one's may not be real."]}, "run_times": {"this_property": ["Our DFT code, r²SCAN+rVV10 single point with density of states, 2 runs (5 atoms, 7×7×7 k-mesh, 12×12×12 k-mesh for the density of states, spin-polarised): 17 s each on 16 vCPUs (AMD EPYC).", "Of these, the runs added for the analysis of the shells (methods run: r²SCAN+rVV10) used 4.5 vCPU-minutes.", "Of these, the runs added for the analysis of the Fermi level (methods run: r²SCAN+rVV10) used 4.5 vCPU-minutes.", "A calculation may also rest on runs that weren't added for it."]}}